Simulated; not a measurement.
{"material": "amorphous SiO₂/largely crystalline HfO₂ with an oxide layer of 75% Ta and 25% Nb", "family": "dipole layers between amorphous silica and largely crystalline hafnia", "design": {"dopant": "Ta", "codopant": "Nb", "share": 25}, "added_cations_1e14_per_cm2": {"Nb": 1.81, "Ta": 5.44}, "method": "Learned potentials made this structure. NEP89 quenched the two films, and PET-MAD relaxed them, and then, with every mass set to 25 u, melted the middle of the stack at 5000 K, held it at 3200 K for 4.5 ps, cooled it to 1400 K in 9 ps and then to 100 K, and relaxed it. r²SCAN at 500 eV (PAW, Γ point, dipole correction) then relaxed it for up to 12 steps, towards 0.12 eV/Å. Atoms tagged 0 stayed where the potentials put them, and those tagged 2 moved as one body. The undoped stacks' and crystalline oxides' values were calculated beforehand in the DFT code, with the same PAW files. A threshold shift is the vacuum step of a blank, which is the same stack with a layer of HfO₂, less this stack's.", "check_against_measurements": "This method missed its check: for six elements, differences between mean shifts were 0.32 V off, where 0.25 was allowed and predicting no change gives 0.44. That supports a large change's direction, and not its size. The other quantities are unchecked. No measured shift was compared for Nb.", "limits": "There is no silicon channel, gate metal or fixed charge, and the layer was put at the interface by hand. The potentials have no explicit long-range electrostatics. PET-MAD's energies favour large dipoles more than r²SCAN's do, so it probably exaggerates differences between layers. The slab's free faces can set its gap. The melt's height is fixed by an assumed volume for each oxide, which the added thickness mostly repeats.", "note": "This is one small glass. Its step scatters from glass to glass by 0.6 to 1.2 V, depending on the layer, so only the mean of many is a prediction. A state's shares are as the DFT code divides it among the atoms, and another division would give other shares.", "zero_of_the_shifts": "The blank only adds HfO₂ to HfO₂, which should shift nothing, yet its vacuum step lies 0.26 ± 0.05 V from that of the stack with no layer, for an unknown cause. So the zero of these shifts is unsure by about that much, and those from the blank were mostly more negative than the measured ones. This layer's mean shift is negative from the blank and positive from the stack with no layer, so the calculation doesn't show which way it moves a threshold.", "threshold_shift_of_all_cells_V": {"mean": -0.196, "standard_error": 0.076, "cells": 127, "mean_from_the_stack_with_no_layer": 0.067}, "r2SCAN": {"vacuum_step_hafnia_less_silica_eV": -1.9, "slab_gap_eV": 3.796, "highest_filled_state_shares": {"O": 0.94, "Si": 0.0, "Hf": 0.06, "Ta": 0.0, "Nb": 0.0}, "lowest_empty_state_shares": {"O": 0.34, "Si": 0.01, "Hf": 0.11, "Ta": 0.23, "Nb": 0.31}, "threshold_shift_V": 0.22, "largest_force_left_eV_per_angstrom": 0.163, "dopants": {"Nb": {"effective_coordination_number": 4.61, "oxygen_bond_angstrom": 1.93, "share_of_its_oxygens_on_Si": 0.09, "share_of_its_oxygens_on_Hf": 0.64}, "Ta": {"effective_coordination_number": 4.83, "oxygen_bond_angstrom": 1.931, "share_of_its_oxygens_on_Si": 0.39, "share_of_its_oxygens_on_Hf": 0.46}}, "Si_O_Si_bridges": 42, "oxygens_on_one_Si": 12, "O_O_bonds": 0}, "structure_from_the_learned_potentials": {"cell_angstrom": [10.5, 10.5, 30.0], "elements": "O O Si O O Si O Si Si O O O Si O O O O O O O O O O Si O O O O O Si Si O Si Si O O O O Si O O O O Si Si O Si Si Si O O Si Si O Si O O O Si O O O Si O Si O O Si O O O Si O O Hf O O O Hf O Hf O O O O O O Hf O O Hf O O O O O Hf O Hf O Hf O Hf O Hf Hf O Hf Hf Hf O Hf O O Hf O O Hf O Hf O Hf O O O O O O O O Hf Hf O Hf O O O O Hf O Hf O O O O Ta O O Ta O Ta O O O O O O O O Ta O Ta O Ta O O O O O Nb Nb O", "tags": "1011100100000111101111000110011001011110001000101000001011010010000110101212212112111221121111211222112222122221212121221122122111121112222112121111111111111111111111111111", "positions_angstrom": [[6.842, 7.598, 11.395], [4.267, 9.809, 8.887], [2.626, 1.331, 11.799], [8.309, 5.445, 13.174], [7.21, 1.396, 16.313], [1.011, 0.326, 6.84], [6.202, 9.382, 6.967], [8.897, 9.68, 13.081], [4.406, 6.244, 7.309], [1.91, 1.123, 5.739], [3.037, 5.492, 7.7], [6.726, 3.792, 5.279], [10.164, 8.204, 6.727], [1.146, 6.45, 10.035], [8.059, 0.562, 13.358], [3.235, 2.711, 12.366], [6.696, 1.503, 11.355], [7.624, 4.59, 7.697], [10.265, 9.765, 13.97], [5.892, 6.947, 13.657], [1.144, 1.518, 12.458], [2.706, 1.123, 10.187], [8.337, 10.475, 7.958], [10.288, 6.881, 9.269], [7.386, 8.302, 9.006], [1.965, 4.004, 9.445], [8.789, 9.39, 11.421], [5.408, 3.419, 7.561], [9.9, 5.67, 8.263], [1.232, 9.12, 14.332], [6.579, 8.189, 12.875], [10.489, 1.35, 7.546], [3.357, 1.663, 6.265], [1.815, 5.092, 10.637], [8.288, 2.269, 6.626], [8.607, 3.25, 11.66], [3.237, 5.521, 11.33], [0.94, 4.362, 11.758], [8.052, 8.176, 10.518], [9.252, 4.658, 5.775], [2.946, 2.609, 7.546], [0.332, 9.541, 6.114], [2.352, 9.041, 10.436], [2.288, 4.052, 7.875], [7.985, 3.82, 6.307], [8.599, 2.178, 9.261], [7.634, 2.607, 10.547], [4.647, 9.438, 7.346], [2.784, 10.213, 9.4], [0.233, 6.815, 6.092], [1.908, 10.267, 8.064], [6.268, 4.406, 8.55], [8.918, 1.454, 7.864], [4.84, 5.424, 5.943], [8.783, 3.839, 13.15], [10.433, 8.205, 8.342], [1.631, 8.47, 12.908], [6.578, 3.729, 9.975], [7.622, 9.087, 7.621], [9.176, 7.041, 10.395], [4.16, 0.255, 6.493], [5.475, 5.844, 8.517], [6.522, 0.715, 12.793], [4.175, 7.852, 7.099], [10.364, 5.351, 6.731], [8.543, 8.26, 6.568], [1.026, 4.237, 6.874], [2.87, 8.926, 11.966], [2.156, 2.684, 15.075], [4.233, 2.712, 5.349], [2.791, 7.21, 17.735], [5.255, 3.833, 5.964], [7.547, 3.404, 14.187], [6.594, 0.832, 24.66], [6.877, 2.567, 20.608], [6.598, 4.332, 24.67], [1.343, 0.83, 24.661], [2.83, 1.024, 20.525], [2.639, 9.573, 24.292], [4.208, 1.045, 16.779], [9.543, 4.483, 19.354], [9.364, 2.58, 22.901], [5.39, 0.884, 20.976], [1.054, 5.076, 16.331], [3.405, 4.638, 17.296], [9.036, 7.832, 24.713], [6.642, 6.079, 22.709], [4.079, 7.766, 19.109], [2.898, 4.38, 20.271], [6.639, 9.582, 22.703], [9.368, 0.471, 19.657], [0.34, 0.922, 20.948], [5.831, 8.167, 17.913], [5.518, 2.779, 18.987], [6.644, 2.588, 22.707], [10.242, 2.384, 16.398], [7.099, 6.7, 17.552], [1.391, 6.076, 22.709], [2.641, 2.576, 24.294], [6.595, 7.833, 24.662], [6.616, 9.751, 20.617], [8.313, 8.173, 17.138], [7.891, 9.579, 24.287], [4.111, 9.575, 22.901], [10.477, 0.83, 23.187], [7.892, 2.578, 24.291], [8.371, 4.24, 17.609], [7.892, 6.079, 24.294], [2.64, 6.074, 24.296], [10.476, 7.829, 23.188], [3.784, 7.826, 24.719], [6.604, 5.874, 20.692], [3.789, 4.324, 24.721], [7.928, 0.799, 21.043], [5.225, 7.826, 23.191], [2.86, 7.958, 20.655], [4.114, 6.076, 22.908], [1.627, 3.27, 16.865], [1.343, 7.826, 24.664], [10.48, 4.329, 23.191], [10.368, 7.731, 21.061], [4.277, 1.013, 18.938], [9.036, 0.826, 24.712], [9.363, 9.58, 22.895], [2.937, 2.524, 18.52], [3.784, 0.821, 24.714], [1.394, 2.586, 22.707], [0.449, 9.421, 19.15], [0.116, 4.107, 21.061], [0.526, 3.163, 18.771], [7.112, 9.902, 17.062], [5.23, 4.328, 23.195], [8.368, 9.138, 19.798], [1.603, 2.793, 20.496], [5.34, 5.844, 18.975], [4.116, 2.579, 22.907], [1.39, 9.577, 22.705], [9.039, 4.327, 24.715], [5.225, 0.826, 23.189], [5.707, 7.858, 20.857], [1.946, 9.703, 20.582], [1.347, 4.329, 24.669], [5.632, 9.608, 15.589], [9.364, 6.079, 22.905], [3.985, 7.828, 12.286], [6.706, 5.151, 14.195], [8.924, 0.344, 17.705], [8.53, 2.344, 19.21], [4.149, 4.193, 18.931], [7.985, 8.46, 13.694], [9.836, 7.81, 19.363], [7.94, 4.333, 20.692], [1.075, 7.912, 15.438], [8.078, 6.525, 19.39], [0.008, 6.189, 18.752], [10.178, 3.483, 13.828], [3.647, 6.819, 14.968], [5.114, 4.602, 13.363], [5.457, 4.254, 21.062], [3.846, 6.019, 13.069], [3.34, 10.451, 12.386], [1.533, 3.291, 13.299], [2.517, 10.021, 14.898], [4.312, 0.292, 15.123], [6.219, 0.088, 18.738], [5.965, 9.678, 12.622], [2.372, 5.088, 13.794], [5.402, 1.286, 13.873], [6.585, 5.608, 15.989], [2.224, 6.53, 16.087], [8.579, 2.347, 17.118], [3.512, 9.673, 18.946]]}, "structure_after_r2SCAN": {"cell_angstrom": [10.5, 10.5, 30.0], "elements": "O O Si O O Si O Si Si O O O Si O O O O O O O O O O Si O O O O O Si Si O Si Si O O O O Si O O O O Si Si O Si Si Si O O Si Si O Si O O O Si O O O Si O Si O O Si O O O Si O O Hf O O O Hf O Hf O O O O O O Hf O O Hf O O O O O Hf O Hf O Hf O Hf O Hf Hf O Hf Hf Hf O Hf O O Hf O O Hf O Hf O Hf O O O O O O O O Hf Hf O Hf O O O O Hf O Hf O O O O Ta O O Ta O Ta O O O O O O O O Ta O Ta O Ta O O O O O Nb Nb O", "tags": "1011100100000111101111000110011001011110001000101000001011010010000110101212212112111221121111211222112222122221212121221122122111121112222112121111111111111111111111111111", "positions_angstrom": [[6.732, 7.425, 11.303], [4.267, 9.809, 8.887], [2.37, 1.366, 11.705], [7.926, 5.302, 13.053], [6.274, 1.502, 15.952], [1.011, 0.326, 6.84], [6.202, 9.382, 6.967], [8.492, 9.647, 13.06], [4.406, 6.244, 7.309], [1.91, 1.123, 5.739], [3.037, 5.492, 7.7], [6.726, 3.792, 5.279], [10.164, 8.204, 6.727], [1.174, 6.499, 9.99], [7.611, 0.503, 13.291], [2.976, 2.723, 12.316], [6.501, 1.364, 11.103], [7.624, 4.59, 7.697], [9.825, 9.762, 13.958], [5.583, 6.824, 13.477], [0.836, 1.601, 12.177], [2.727, 1.112, 10.162], [8.337, 10.475, 7.958], [10.288, 6.881, 9.269], [7.386, 8.302, 9.006], [1.957, 4.006, 9.449], [8.557, 9.343, 11.428], [5.408, 3.419, 7.561], [9.9, 5.67, 8.263], [0.74, 9.004, 14.204], [6.271, 8.095, 12.698], [10.489, 1.35, 7.546], [3.357, 1.663, 6.265], [1.73, 5.11, 10.608], [8.288, 2.269, 6.626], [8.367, 3.024, 11.753], [3.08, 5.501, 11.432], [0.72, 4.446, 11.656], [7.967, 8.086, 10.51], [9.252, 4.658, 5.775], [2.946, 2.609, 7.546], [0.332, 9.541, 6.114], [2.272, 9.063, 10.398], [2.288, 4.052, 7.875], [7.985, 3.82, 6.307], [8.599, 2.178, 9.261], [7.522, 2.506, 10.486], [4.647, 9.438, 7.346], [2.788, 10.204, 9.379], [0.233, 6.815, 6.092], [1.908, 10.267, 8.064], [6.268, 4.406, 8.55], [8.918, 1.454, 7.864], [4.84, 5.424, 5.943], [8.509, 3.767, 13.164], [10.433, 8.205, 8.342], [1.134, 8.512, 12.704], [6.552, 3.721, 9.97], [7.622, 9.087, 7.621], [9.176, 7.036, 10.404], [4.16, 0.255, 6.493], [5.475, 5.844, 8.517], [6.148, 0.616, 12.537], [4.175, 7.852, 7.099], [10.364, 5.351, 6.731], [8.543, 8.26, 6.568], [1.026, 4.237, 6.874], [2.505, 8.932, 11.977], [1.768, 2.483, 14.866], [4.233, 2.712, 5.349], [1.938, 7.015, 17.533], [5.255, 3.833, 5.964], [7.393, 3.339, 14.365], [5.672, 0.92, 24.259], [6.007, 2.636, 20.179], [5.676, 4.42, 24.269], [0.421, 0.918, 24.259], [1.932, 1.104, 20.166], [1.717, 9.661, 23.89], [3.648, 0.94, 16.454], [8.719, 4.456, 18.898], [8.442, 2.668, 22.5], [4.493, 0.959, 20.604], [0.347, 4.921, 16.071], [2.78, 4.636, 16.816], [8.114, 7.92, 24.311], [5.72, 6.167, 22.307], [3.139, 7.866, 18.814], [2.001, 4.408, 19.811], [5.717, 9.67, 22.302], [8.471, 0.6, 19.222], [-0.576, 0.962, 20.57], [4.797, 8.423, 17.574], [4.652, 2.85, 18.601], [5.722, 2.677, 22.305], [9.596, 2.115, 15.994], [6.079, 6.992, 17.258], [0.469, 6.164, 22.307], [1.719, 2.664, 23.893], [5.673, 7.921, 24.26], [5.754, 9.836, 20.25], [7.364, 8.36, 16.817], [6.969, 9.667, 23.885], [3.189, 9.663, 22.5], [9.555, 0.918, 22.785], [6.97, 2.666, 23.889], [7.867, 4.17, 17.049], [6.97, 6.167, 23.892], [1.718, 6.162, 23.894], [9.554, 7.917, 22.786], [2.862, 7.914, 24.317], [5.714, 5.957, 20.298], [2.867, 4.412, 24.319], [7.057, 0.91, 20.656], [4.303, 7.914, 22.789], [1.932, 8.085, 20.346], [3.192, 6.165, 22.506], [0.805, 3.075, 16.499], [0.421, 7.914, 24.262], [9.558, 4.418, 22.79], [9.448, 7.85, 20.65], [3.417, 1.036, 18.569], [8.114, 0.915, 24.31], [8.441, 9.668, 22.494], [2.13, 2.54, 18.074], [2.862, 0.909, 24.312], [0.472, 2.674, 22.306], [-0.461, 9.503, 18.698], [-0.772, 4.159, 20.653], [-0.337, 3.045, 18.421], [6.17, 10.096, 16.698], [4.308, 4.417, 22.793], [7.491, 9.268, 19.424], [0.736, 2.844, 20.144], [4.45, 5.973, 18.607], [3.194, 2.667, 22.506], [0.468, 9.665, 22.303], [8.117, 4.415, 24.313], [4.303, 0.915, 22.787], [4.784, 7.952, 20.485], [0.994, 9.805, 20.173], [0.425, 4.417, 24.268], [4.937, 9.572, 15.07], [8.442, 6.167, 22.503], [3.601, 7.873, 12.437], [6.36, 5.032, 14.163], [8.035, 0.414, 17.258], [7.587, 2.407, 18.73], [3.331, 4.259, 18.533], [7.573, 8.419, 13.639], [8.916, 7.907, 18.941], [7.047, 4.426, 20.172], [0.572, 7.679, 15.134], [7.102, 6.719, 18.986], [-0.964, 6.25, 18.369], [9.951, 3.526, 13.766], [3.292, 6.823, 14.981], [4.745, 4.49, 13.473], [4.559, 4.343, 20.648], [3.581, 6.051, 13.187], [2.929, 10.477, 12.486], [1.255, 3.308, 13.149], [1.955, 9.912, 14.812], [3.68, 0.345, 14.709], [5.389, 0.24, 18.443], [5.677, 9.559, 12.274], [2.02, 5.091, 13.877], [4.981, 1.241, 13.484], [6.004, 5.595, 15.864], [1.666, 6.267, 15.826], [7.836, 2.35, 16.528], [2.513, 9.752, 18.555]]}, "run_times": ["melt and quench of 2 cells with the learned potential PET-MAD, 64 runs (172 atoms): 3,466 to 6,627 s each on 4 vCPUs (AMD EPYC, Intel Xeon).", "r²SCAN relaxation, 128 runs (172 atoms): 137 to 808 s each on 16 vCPUs (AMD EPYC, Intel Xeon).", "HSE06 single point, 4 runs (172 atoms): 474 to 618 s each on 16 vCPUs (AMD EPYC)."]}